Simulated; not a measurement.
{"property": "adsorption energy", "adsorbate": "benzaldehyde", "adsorbate_name": "benzaldehyde", "adsorbate_formula": "C7H6O", "surface": "Ru(0001), with a quarter layer of O in hcp hollows (2×2)", "series": ["Adsorption of aldehydes and ketones on Ru(0001), with a quarter layer of O in hcp hollows (2×2), changing the groups on the carbonyl", "Adsorption of substituted benzenes on Ru(0001), with a quarter layer of O in hcp hollows (2×2), changing the substituent", "Adsorption of benzaldehyde on metals with adsorbed O, changing the metal, with its usual cover of O", "Adsorption of benzaldehyde on the metals, nitrides and oxides that meet in selective deposition, changing the surface", "Adsorption of benzaldehyde on Ru(0001), changing how the surface is ended"], "definition": "The energy of the slab with one adsorbate, less those of the relaxed clean slab and the free adsorbate, so that a negative one means binding. It has no zero-point, thermal or spin–orbit term.", "method": "Plane-wave PAW DFT, with a dipole correction and Gaussian smearing of 0.2 eV, extrapolated to none. r²SCAN+rVV10 relaxed the slabs at a cutoff of 570 eV with a shifted 2×2 mesh, and their energies are single points with a shifted 3×3 mesh. rev-vdW-DF2 and vdW-DF2 each relaxed the lowest structure and its references again, with no search of its own (so a looser form may be lower in it) and with the slab scaled to its own lattice, at 510 eV (570 for vdW-DF2). The free adsorbate is in a box, at Γ with 0.01 eV of smearing, relaxed from a conformer that the learned potential OrbMol chose. The DFT code's cutoffs are the middle of a smooth edge, and its single points have its search for lower electronic states. The slab's runs have no spin.", "slab": "The slab was cut from the bulk crystal, with 4 atomic layers. The lowest 2 are held at the bulk's places. Its cell has 64 Ru and 4 O, and one adsorbate on one side, which is 0.99 per nm².", "search": "The learned potential PET-MAD with D3 and another learned potential proposed poses from 240 starts and 64 further moves. DFT took a few steps in 10 trials, and went on to relax 2. The search was for the whole molecule, and didn't look for its reactions, whose products may lie much lower. Starts were put in contact, so a barrier may lie between the gas and a structure here.", "known_errors": "This sort of face wasn't checked against measurements. On others r²SCAN+rVV10 mostly bound small adsorbates too strongly, with mean errors of 23% for atoms, radicals and CO on bare metals, 31% for other molecules there and 41% on bare conducting compounds. Against the RPA on its own structures, on Cu, Ru, Mo and TiN, r²SCAN+rVV10 bound molecules more strongly by 0.42 eV on average (44%, in 38 cases), and atoms and radicals by 0.45 eV (12%, in 17). rev-vdW-DF2 did so by 21% and 13%. In 70 random cases, two searches that were at least as thorough as this one differed by over 0.05 eV in five (by up to 1.2 eV, or about 50%), and in a sixth only one of them found a minimum with the molecule whole. So a lower structure is missed in a few per cent or more. In 25 cases, 1.3 to 2 times the area moved the energy by 0.02 eV on average (1%), and 0.19 at most. On ten metallic faces two more held layers moved CO's and O's energies by 0.06 eV on average (2%), and by 0.13 at most.", "adsorption_energy_eV": {"r²SCAN+rVV10": -1.89, "rev-vdW-DF2": -1.62, "vdW-DF2": 0.59}, "agreement": "The functionals disagree on the sign, which is negative only in r²SCAN+rVV10 and rev-vdW-DF2. They span 2.48 eV, or 131% of r²SCAN+rVV10's value.", "in_r²SCAN+rVV10": {"geometry": {"about": "A bond here is a distance within 0.4 Å of the sum of two covalent radii, or 0.3 Å with H.", "binding": "Its O is bonded to 1 Ru of the surface; 5 of its C are each bonded to 1 Ru of the surface; 1 of its C is bonded to 1 O of the surface; 1 of its C is bonded to 2 Ru of the surface. Within the slab 2 Ru–O bonds opened and 1 Ru–O bond formed.", "bonds_to_the_surface": {"adsorbate O (which had bonds to 1 C) to surface Ru": {"ang": [2.03], "bond_index_ICOBI": [0.41]}, "adsorbate C (which had bonds to 2 C and 1 H) to surface Ru (which had 1 O among its neighbours)": {"ang": [2.14, 2.17], "bond_index_ICOBI": [0.51, 0.42]}, "adsorbate C (which had bonds to 2 C and 1 H) to surface O (which had bonds to 3 Ru)": {"ang": [1.45], "bond_index_ICOBI": [0.92]}, "adsorbate C (which had bonds to 1 C, 1 H and 1 O) to surface Ru (which had 1 O among its neighbours)": {"ang": [2.35], "bond_index_ICOBI": [0.33]}, "adsorbate C (which had bonds to 2 C and 1 H) to surface Ru": {"ang": [2.38, 2.46], "bond_index_ICOBI": [0.28, 0.23]}, "adsorbate C (which had bonds to 3 C) to surface Ru (which had 1 O among its neighbours)": {"ang": [2.43, 2.55], "bond_index_ICOBI": [0.2, 0.13]}}, "height_of_its_lowest_O_over_the_outermost_O_ang": 0.67, "its_most_changed_bonds_free_and_adsorbed_ang": {"C–C": [[1.387, 1.51], [1.395, 1.516], [1.384, 1.458], [1.39, 1.462]], "C–O": [[1.209, 1.317]], "C–H": [[1.113, 1.094], [1.085, 1.103], [1.083, 1.09], [1.083, 1.087]]}, "largest_move_in_the_slab_but_for_H_ang": {"O": 2.15}, "shortest_distance_to_its_periodic_images_ang": 4.95}, "parts_of_the_energy_eV": {"straining_the_slab": 1.79, "straining_the_adsorbate": 3.89, "between_its_periodic_images_without_the_slab": -0.02, "joining_the_two_in_those_shapes": -7.55}, "rVV10's_term_within_the_whole_eV": -0.96, "bader_charges_e": {"net_on_the_adsorbate's_atoms": -0.28, "at_its_closest_bonds_before_and_after": {"adsorbate O (which had bonds to 1 C)": [-1.16, -1.11], "surface O (which had bonds to 3 Ru)": [-0.93, -1.01], "adsorbate C (which had bonds to 1 C, 1 H and 1 O)": [1.07, 0.62], "adsorbate C (which had bonds to 2 C and 1 H)": [0.0, -0.15]}}, "dipole_of_the_free_adsorbate_debye": 3.53, "work_function_clean_and_covered_eV": [5.29, 4.48], "d_band_centre_of_the_clean_site_from_the_fermi_level_eV": {"Ru": -1.64}, "other_relaxed_structures": [{"binding": "2 of its C are each bonded to 1 Ru of the surface; its O is bonded to 2 Ru of the surface.", "closest_bonds": ["adsorbate C (which had bonds to 1 C, 1 H and 1 O) to surface Ru (which had 1 O among its neighbours), 2.17 Å", "adsorbate O (which had bonds to 1 C) to surface Ru (which had 1 O among its neighbours), 2.13 Å"], "energy_from_the_same_zero_eV": -1.56}], "structure": {"about": "In Å, from the slab's nearest atom, with z along the outward normal.", "cell_ang": [[10.788, 0.0, 0.0], [-5.394, 9.343, 0.0], [0.0, 0.0, 28.0]], "adsorbate": ["O 2.03 3.45 0.22", "C 1.36 2.33 0.37", "C -0.08 2.34 0.37", "C -0.82 3.57 0.36", "C -2.28 3.54 0.45", "C -2.94 2.30 0.41", "C -2.20 1.05 0.28", "C -0.75 1.02 0.70", "H 1.86 1.50 0.88", "H -0.30 4.45 0.73", "H -2.79 4.42 0.84", "H -3.98 2.27 0.71", "H -2.76 0.18 0.65", "H -0.65 0.79 1.78"], "nearest_atoms_of_the_slab": ["O 0.00 0.00 0.00", "Ru 2.07 3.52 -1.81", "Ru -2.06 1.15 -1.85", "Ru -0.62 3.57 -1.80", "Ru 0.76 1.17 -1.59", "Ru -3.25 3.49 -1.72", "O -6.04 1.97 -0.60", "O -3.32 6.65 -0.59", "Ru -3.34 -1.08 -1.77", "Ru -4.64 1.14 -1.78", "Ru 0.65 5.85 -1.76", "Ru 3.37 1.12 -1.75", "Ru -1.89 5.86 -1.76", "O -3.32 -2.71 -0.61", "Ru -0.60 -1.05 -1.78", "Ru 4.79 3.63 -1.72", "Ru 3.52 5.84 -1.72", "Ru -4.74 5.82 -1.71", "Ru 2.12 -1.06 -1.76"]}}, "as_the_other_functionals_relaxed_it": {"rev-vdW-DF2": {"lattice_longer_by_percent": 0.5, "binding": "Its O is bonded to 1 Ru of the surface; 6 of its C are each bonded to 1 Ru of the surface; 1 of its C is bonded to 1 O of the surface. Within the slab 2 Ru–O bonds opened and 1 Ru–O bond formed.", "bond_from_its_O_to_Ru_ang": 2.03}, "vdW-DF2": {"lattice_longer_by_percent": 3.6, "binding": "Its O is bonded to 1 Ru of the surface; 3 of its C are each bonded to 1 Ru of the surface; 1 of its C is bonded to 1 O of the surface. Within the slab 2 Ru–O bonds opened and 1 Ru–O bond formed.", "bond_from_its_O_to_Ru_ang": 2.13}}, "orbital_levels_from_the_vacuum_eV": {"about": "An empty level within 1.2 eV of the vacuum is left out.", "r²SCAN+rVV10": {"free_adsorbate": {"highest_filled": -6.21, "lowest_empty": -2.72}}}, "runs_below": "They are those on the slab with its adsorbate, and any that ran out of memory. The references' had like inputs, and are left out with their warnings. The first steps were stopped after six on purpose, which the DFT code can call a failure.", "run_times": ["relaxations with a learned potential, and not DFT (82 atoms): 40 s on one shared H100.", "search for poses with the learned potential PET-MAD-S 1.6.0 and D3 (82 atoms): 1,393 s on 16 vCPUs (AMD EPYC).", "r²SCAN+rVV10 first steps from several poses in the DFT code, 3 runs (82 atoms): 587 to 987 s each on 8 vCPUs (AMD EPYC).", "r²SCAN+rVV10 relaxation, 2 runs (82 atoms): 291 to 428 s each on 8 vCPUs (AMD EPYC).", "r²SCAN+rVV10 single point, 2 runs (82 atoms): 416 to 762 s each on 8 vCPUs (AMD EPYC).", "rev-vdW-DF2 relaxation (82 atoms): 214 s on 8 vCPUs (AMD EPYC).", "rev-vdW-DF2 single point (82 atoms): 119 s on 8 vCPUs (AMD EPYC).", "vdW-DF2 relaxation (82 atoms): 337 s on 8 vCPUs (AMD EPYC).", "vdW-DF2 single point (82 atoms): 136 s on 8 vCPUs (AMD EPYC)."]}